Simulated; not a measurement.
{"formula": "Zr10C9", "space_group": "C2/c", "property": "relaxed structure and formation energy", "method": {"name": "r²SCAN", "program": "dft", "known_error": "On alloys and other crystals with few anions or none in our tests, it missed measured formation enthalpies by 0.05 eV per atom and volumes by 1.5% on average. Its competing phases and elements may have used one too. Put on one zero, their energies agreed within 0.13 meV per atom in nine of ten, but about one magnetic run in fifty ended in another state."}, "notes": ["A learned potential took the relaxation's first steps, and DFT finished it. No distortion of lower symmetry was looked for, except any that an order of spins or orbitals brings, so the crystal may be unstable against one.", "The hull is built from a list of measured and predicted phases of these elements, in the same method. Most of those were relaxed by a learned potential and then loosely by DFT, which in a few left the potential's cell as it was.", "In our tests the cohesive energies of 22 transition metals missed by 0.4 eV per atom on average, and a compound carries its elements' errors in proportion.", "The states at the Fermi level are averaged over about 0.1 eV.", "A label such as Zr1 counts that element's sites, in the structure's order.", "The formation energy is relative to ω-Zr (lower in r²SCAN than its usual form) and graphite.", "Our list of phases has no other structure of this formula, so none was compared.", "The relaxed crystal is itself among the listed phases, one from the Materials Project."], "structure": {"cell": {"a": 16.32, "b": 6.682, "c": 11.053, "beta": 119.47}, "sites": [["Zr", "8f", 0.0521, 0.1344, 0.1447], ["Zr", "8f", 0.0526, 0.3842, 0.6485], ["Zr", "8f", 0.149, 0.3722, 0.4474], ["Zr", "8f", 0.156, 0.1229, 0.9563], ["Zr", "8f", 0.2477, 0.1245, 0.7497], ["C", "4e", 0, 0.3764, 0.25], ["C", "8f", 0.098, 0.3737, 0.0512], ["C", "8f", 0.0994, 0.1241, 0.5503], ["C", "8f", 0.1985, 0.1224, 0.35], ["C", "8f", 0.2012, 0.3736, 0.8524]], "relaxed_in": "r²SCAN", "before_relaxation": {"source": "a calculated one from the Materials Project", "space_group": "C2/c", "cell": {"a": 16.32, "b": 6.684, "c": 11.054, "beta": 119.46}, "sites": [["Zr", "8f", 0.0521, 0.1344, 0.1447], ["Zr", "8f", 0.0526, 0.3842, 0.6485], ["Zr", "8f", 0.149, 0.3723, 0.4474], ["Zr", "8f", 0.156, 0.1228, 0.9564], ["Zr", "8f", 0.2477, 0.1245, 0.7497], ["C", "4e", 0, 0.3768, 0.25], ["C", "8f", 0.098, 0.3736, 0.0512], ["C", "8f", 0.0993, 0.1239, 0.5502], ["C", "8f", 0.1985, 0.1223, 0.35], ["C", "8f", 0.2011, 0.3736, 0.8523]]}}, "values": {"formation_energy_eV_per_atom": -0.987, "energy_above_hull_meV_per_atom": 0, "cohesive_energy_eV_per_atom": 7.59, "band_gap_eV": 0.0, "states_at_fermi_level_per_eV_per_atom": 0.22, "unenhanced_sommerfeld_coefficient_mJ_per_K2_per_mol_of_atoms": 0.52, "density_g_per_cm3": 6.46, "volume_Å3_per_atom": 13.81, "magnetic_order": "none", "dimensions_of_bonding": 3, "is_polar": false, "nearest_neighbours_Å": {"Zr–C": 2.22}, "neighbours": {"Zr1, Zr2 and Zr4": "5 C at 2.22 to 2.40 Å and 12 Zr at 3.21 to 3.49 Å", "Zr3 and Zr5": "6 C at 2.33 to 2.41 Å and 12 Zr at 3.27 to 3.38 Å [ZrC₆ octahedron]", "C1, C2, C3, C4 and C5": "6 Zr at 2.22 to 2.41 Å"}, "lowest_mixture_of_other_formulas": [{"formula": "Zr6C5", "space_group": "C2/m", "share_of_atoms": 0.579, "formation_energy_eV_per_atom": -0.975, "structure_is_from": "Alexandria"}, {"formula": "ZrC", "space_group": "Fm-3m", "share_of_atoms": 0.421, "formation_energy_eV_per_atom": -1.003, "structure_is_from": "the Materials Project"}], "energy_above_that_mixture_meV_per_atom": 0}, "notes_on_the_results": {"notes": ["Through their 5 C, Zr1, Zr2 and Zr4 each share edges with 8 Zr, and corners with 9 Zr (Zr–C–Zr 94 to 179°). Through their 6 C, Zr3 and Zr5 each share edges with 12 Zr, and corners with 6 Zr (Zr–C–Zr 176 to 179°).", "No lower state came from starting with parallel spins."]}, "run_times": {"relaxation_and_ground_state": ["The learned potential PET-MAD, first guess at the structure, which DFT may not use (38 atoms): 12 s on 4 vCPUs (Intel Xeon).", "r²SCAN single point, 3 runs (38 atoms): from 16 s (72 k-points, light settings) to 39 s (72 k-points, spin-polarised, light settings) on 16 vCPUs, summing to 76 s.", "r²SCAN single point, 2 runs (38 atoms): 3 s (72 k-points, spin-polarised, light settings) and 3 s (192 k-points) on one H100 GPU.", "r²SCAN relaxation (38 atoms, 100 k-points, 6 steps): 48 s on 16 vCPUs (AMD EPYC).", "r²SCAN single point with band energies (38 atoms, 100 k-points, bands at 136 k-points): 80 s on 16 vCPUs (AMD EPYC).", "Together these used 55 vCPU-minutes and 6 s of an H100."]}}